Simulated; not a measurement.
{"formula": "Hf3NbAl2", "space_group": "P-3m1", "property": "magnetic moments under pressure", "method": {"name": "r²SCAN, from cells of slightly less and more volume with the shape and atoms relaxed, at 0 K", "program": "dft", "known_error": "In our tests of r²SCAN on three strongly magnetic metals, the net moment's fall with pressure was within 12% of the measured one in two of them, but three times too small in YFe₂, and in 29 crystals whose d ln m/d ln V was 1 or more, another meta-GGA found no magnetic order in half, and typically differed by a factor of two in the rest."}, "notes": ["The values leave out spin–orbit coupling."], "caution": "Some of these results are doubtful; see the notes after them.", "structure": {"cell": {"a": 4.794, "c": 5.747}, "sites": [["Hf", "1a", 0, 0, 0], ["Hf", "2d", "1/3", "2/3", 0.2817], ["Nb", "1b", 0, 0, 0.5], ["Al", "2d", "1/3", "2/3", 0.7699]], "relaxed_in": "r²SCAN", "starting_structure": "a guess, made by putting other elements into another crystal's structure, and relaxing or resizing it with learned potentials"}, "values": {"log_moment_slope_with_log_volume": 3.45, "hydrostatic_bulk_modulus_GPa": 126}, "ground_state": {"method": "r²SCAN", "program": "dft", "energy_above_hull_meV_per_atom": 31, "magnetic_order": "antiferromagnetic", "kind_of_order_is_decided_in_this_method": false}, "notes_on_the_results": {"notes": ["With 2% less and more volume (steps of 0.02 in ln V), and the shape and atoms relaxed, in the same magnetic order, the pressure changes by +2.63 and −2.42 GPa, which is a bulk modulus of 126 GPa. Each 1% of volume changes a by 0.30% and c by 0.39%.", "The integral of the spin density's size, which is 0.10 μB per atom, changes by −7.53% when squeezed and by +6.26% when stretched, so d ln m/d ln V is 3.45.", "Its elastic constants didn't settle whether the structure is mechanically stable, and these results are for it with its symmetry kept.", "The remaining notes are on the crystal's structure and ground state.", "The magnetic order is undecided, since the lowest states are too close to rank with confidence. DFT often gives a metal weak moments that the real one lacks, so this one's may not be real."]}, "run_times": {"this_property": ["r²SCAN relaxation in a fixed cell, 7 runs (12 atoms, 540 k-points, spin-polarised): from 40 s (3 steps) to 75 s (4 steps) on 16 vCPUs (AMD EPYC), summing to 6.8 min."]}}